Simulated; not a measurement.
{"formula": "AgSnTe3", "space_group": "C2/m", "property": "orbital make-up of the electronic states", "method": {"name": "r²SCAN+rVV10, with Löwdin's projections of the states", "program": "our DFT code", "known_error": "In our tests on 61 crystals, our DFT code and VASP agreed within 0.05 eV on a centre and 1 point on a share nine times in ten, but another choice of orbitals often changes a share by 10 to 60% of itself, and typically moves a centre by 0.1 eV, or by 0.3 for an early metal's d and 0.7 for a metal's p."}, "notes": ["Our DFT code projects the states on free atoms' orbitals, made orthogonal by Löwdin's method, and our own script averages over energy, so counts and shares are approximate.", "A shell's centre is the mean energy of the middle 80% of its filled states, over all its element's atoms, and its marks are the means around their 10% and 90% points. Its count includes its share of the bonds, so a formally empty shell has one too.", "Energies are from the Fermi level, and states are counted down to −12 eV, or −17 for Sn 5s, Sn 5p, Te 5s and Te 5p. A shell may have gaps between its marks, so its centre is a mean and needn't be a level. Weight in a distant band can pull a mark far out, and the centre too.", "Densities of states are of both spins, and are converged to about 5%, except beside narrow peaks and in dips. Those at the Fermi level are averaged over about 0.1 eV, so beside a steep edge they take in its tail.", "The rest of the states lies in shells that aren't named, such as most elements' outer s, or in no orbital, as between the atoms. Most metals' empty p shells aren't projected on, so their neighbours' counts and shares take in part of that weight.", "These states are calculated without spin–orbit coupling, which would split Sn 5p and Te 5p.", "The remaining notes are on the crystal's structure and ground state.", "r²SCAN+rVV10 puts Cu's and Ag's filled d levels too high, so such a compound's gap is typically 0.6 to 1.1 eV too narrow, and can close."], "values": {"filled_shells": {"Ag 4d": {"electrons_per_atom": 9.9, "centre_eV": -4.25, "lower_mark_eV": -5.1, "upper_mark_eV": -2.7}, "Sn 5s": {"electrons_per_atom": 1.7, "centre_eV": -6.89, "lower_mark_eV": -10.9, "upper_mark_eV": -1.7}, "Sn 5p": {"electrons_per_atom": 2.2, "centre_eV": null, "lower_mark_eV": null, "upper_mark_eV": -1.2}, "Te 5s": {"electrons_per_atom": 1.9, "centre_eV": -11.41, "lower_mark_eV": -13.0, "upper_mark_eV": -7.1}, "Te 5p": {"electrons_per_atom": 4.2, "centre_eV": -2.93, "lower_mark_eV": -5.8, "upper_mark_eV": -0.8}}, "states_at_the_fermi_level_per_eV_per_atom": 0.16, "mean_states_per_eV_per_atom_in_ranges_from_the_fermi_level": {"−1.5 to 0 eV": 0.59, "−0.3 to 0 eV": 0.22, "0 to 0.3 eV": 0.28, "0 to 1.5 eV": 0.37}, "shares_at_the_fermi_level_percent": {"Te 5p": 74, "Sn 5s": 7, "Sn 5p": 7, "Ag 4d": 7, "Te 5s": 2, "the rest": 4}, "states_at_the_fermi_level_per_eV_per_atom_of_its_element": {"Ag 4d": 0.054, "Sn 5s": 0.056, "Sn 5p": 0.054, "Te 5s": 0.004, "Te 5p": 0.19}}, "structure": {"cell": {"a": 19.724, "b": 4.407, "c": 7.307, "beta": 94.06}, "sites": [["Ag", "4i", 0.2173, 0, 0.4151], ["Sn", "4i", 0.3944, 0, 0.1507], ["Te", "4i", 0.0002, 0, 0.8087], ["Te", "4i", 0.1988, 0, 0.0228], ["Te", "4i", 0.3641, 0, 0.5199]], "relaxed_in": "r²SCAN+rVV10", "starting_structure": "a calculated one from the Alexandria database"}, "ground_state": {"method": "r²SCAN+rVV10", "program": "our DFT code", "energy_above_hull_meV_per_atom": 93, "magnetic_order": "none"}, "notes_on_the_results": {"notes": ["Part of Sn 5p lies far down, among the s bands, which pull its lower mark down to −11.5 eV, and can pull its centre too, which comes out at −4.02 eV, so neither is given as a value.", "Within 1.5 eV of the Fermi level the density of states, per eV and atom and averaged over about 0.1 eV, is highest (0.94) at −0.95 eV. Within 1.5 eV of the Fermi level it is lowest (0.15) at −0.05 eV."]}, "run_times": {"this_property": ["Our DFT code, r²SCAN+rVV10 single point with density of states (10 atoms, 320 k-points, 2,025-point k-mesh for the density of states): 84 s on 16 vCPUs (Intel Xeon)."]}}